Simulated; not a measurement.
{"formula": "Ta2ReBe2", "space_group": "P4/mbm", "property": "Bader charges", "method": {"name": "r²SCAN, with Bader's analysis of the density", "program": "our DFT code", "known_error": "In our tests on over 100 crystals, our DFT code's and VASP's mean charges of an element differed by 0.01 e in the median, and by about 0.3 e at most, in perchlorates, where our DFT code's match a calculation with all the electrons."}, "notes": ["A Bader charge is not an oxidation state: in a salt it's usually smaller, and in an alloy it also counts how the atoms share the space.", "Our own script averages the atoms' charges, and gives any maximum of the density on a bond between two like atoms of a non-metal or metalloid to those atoms.", "Electrons between the atoms, as in an electride, count as an atom's unless the density has a maximum there.", "The values leave out spin–orbit coupling."], "values": {"mean_charges_e": {"Ta": 0.86, "Re": -2.73, "Be": 0.94}, "mean_basin_volumes_Å3": {"Ta": 14.6, "Re": 25.0, "Be": 4.0}, "electrons_outside_the_atoms_per_formula_unit": 0.89}, "structure": {"cell": {"a": 6.305, "c": 3.276}, "sites": [["Ta", "4g", 0.1782, 0.6782, 0], ["Re", "2b", 0, 0, 0.5], ["Be", "4h", 0.3819, 0.8819, 0.5]], "relaxed_in": "r²SCAN", "starting_structure": "a calculated one from the Open Quantum Materials Database"}, "ground_state": {"method": "r²SCAN", "program": "our DFT code", "energy_above_hull_meV_per_atom": 0, "magnetic_order": "none"}, "notes_on_the_results": {"notes": ["The density has maxima away from the nuclei, whose 0.89 electrons per formula unit belong to no atom.", "The basins leave out 5% of the cell, where the density is under 0.001 electrons per bohr³ or belongs to no atom."]}, "run_times": {"this_property": ["Our DFT code, r²SCAN single point with Bader charges (10 atoms, 640 k-points): 2.2 min on 4 vCPUs (Intel Xeon)."]}}